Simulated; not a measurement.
{"formula": "CaSn3", "space_group": "P4mm", "property": "Mössbauer parameters", "of": {"nucleus": "119Sn"}, "method": {"name": "r²SCAN", "program": "dft", "known_error": "In our tests its isomer shifts missed 27 measured ones by 0.12 mm/s on average, and its splittings were typically a quarter off, and too large for tin(II)."}, "notes": ["The parameters are for atoms at rest. Velocities are for the γ ray of 23.87 keV. The splitting has the sign of eQVzz, for the excited level's tabulated quadrupole moment Q of −132 mb (Stone, IAEA, INDC(NDS)-0833, 2021). A site's number counts its element's sites in the structure's order.", "The isomer shift is against CaSnO₃ or SnO₂, from the density at the nucleus by a straight line that is fitted to the measured shifts of 27 sites. How well it ranks similar crystals hasn't been tested.", "Spin–orbit coupling is left out, which can move the gradients at and beside Sn. In our tests it moved some heavy elements' by next to nothing, and Bi's in Bi₂Se₃ by over half.", "The remaining notes are on the crystal's structure and ground state.", "r²SCAN puts grey tin, the reference for Sn, about 0.1 eV per atom too far below white tin, the metal (against the real difference in Mehl et al., arXiv:2010.07168). So a metal's formation energy can be about 0.1 eV too high for each Sn atom, as our fit to measured intermetallics also finds, with a wide scatter. That changes its energy above the hull only where elemental Sn is a competing phase."], "structure": {"cell": {"a": 4.719, "c": 4.838}, "sites": [["Ca", "1a", 0, 0, 0], ["Sn", "1b", 0.5, 0.5, 0.0661], ["Sn", "2c", 0.5, 0, 0.5096]], "relaxed_in": "r²SCAN", "starting_structure": "a calculated one from the Open Quantum Materials Database"}, "values": {"sites": {"Sn1": {"isomer_shift_mm_per_s": 2.56, "quadrupole_splitting_mm_per_s": -0.89, "Vzz_1e21_V_per_m2": 10.7, "asymmetry": 0, "Vzz_axis": "along c"}, "Sn2": {"isomer_shift_mm_per_s": 2.59, "quadrupole_splitting_mm_per_s": -1.02, "Vzz_1e21_V_per_m2": 12.3, "asymmetry": 0.08, "Vzz_axis": "at right angles to c"}}, "mean_isomer_shift_mm_per_s": 2.58}, "ground_state": {"method": "r²SCAN", "program": "dft", "energy_above_hull_meV_per_atom": 49, "magnetic_order": "none"}, "notes_on_the_results": {"notes": ["By Löwdin's projections, Sn1's valence shell holds 1.57 s and 2.58 p electrons, of which the p orbital along the axis of Vzz holds 0.76 electrons, and the two across it 0.91 each on average; Sn2's valence shell holds 1.58 s and 2.55 p electrons, of which the p orbital along the axis of Vzz holds 0.72 electrons, and the two across it 0.91 each on average. These counts move charge from anions to cations, so they compare only between sites with like neighbours, and to about 0.03 electron. In our tests an imbalance of under 0.2 electron followed the gradient poorly. In a few test crystals an s electron was worth about +3.6 mm/s of shift, and a p electron −0.4."]}, "run_times": {"this_property": ["r²SCAN single point with electric field gradients (4 atoms, 9,248 k-points): 30 s on 16 vCPUs (Intel Xeon).", "r²SCAN single point with electric field gradients (4 atoms, 3,456 k-points): 51 s on 4 vCPUs (Intel Xeon).", "r²SCAN single point (4 atoms, 1,936 k-points): 47 s on 4 vCPUs (Intel Xeon).", "Together these used 15 vCPU-minutes."]}}